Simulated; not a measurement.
{"formula": "PuPt2In7", "space_group": "I4/mmm", "property": "magnetic ground state among collinear orders", "method": {"name": "r²SCAN", "program": "dft", "known_error": "On compounds of Ce, Yb and the actinides in our tests, it told rightly whether a magnet has a net moment or is an antiferromagnet in 29 of 41, and gave moments to 30 of 43 that have no magnetic order."}, "notes": ["The moments are spins alone, and a site's is that within a sphere whose radius is about 0.4 of its atom's shortest bond.", "A partly filled 5f shell has several states in r²SCAN, and a calculation can end in one that is up to 0.1 eV per atom above the lowest, with another gap and another ranking of the magnetic orders. In our tests, r²SCAN's volumes for metals with moments on plutonium ran from 6% too small to 10% too large.", "The moments on plutonium are the spins alone, without the orbital moment, which opposes the spin and is usually as large or larger. The real moments on plutonium, and their order, may be quite different, and in many such metals they vanish. With five 5f electrons plutonium's real moment is about 1 μB at most, and with six it is zero, so a larger spin here doesn't mean a larger real moment.", "The fillings of the 5f orbitals in these states weren't compared, so some of the difference between them may not be a coupling of the spins.", "DFT can miss strong correlation in the 5f bands of plutonium, so the real states at the Fermi level may be quite different.", "r²SCAN can give a metal moments that are too large, or that the real one lacks, and can choose the wrong order."], "caution": "Some of these results are doubtful; see the notes after them.", "values": {"magnetic_order": "antiferromagnetic", "kind_of_order_is_decided_in_this_method": true, "net_moment_μB_per_formula_unit": 0.0, "site_moments_μB": {"Pu": [5.27, -5.27]}, "with_spin_orbit": {"sizes_of_spin_moments_μB": {"Pu": 5.06}}, "without_it_on_the_same_k_points": {"sizes_of_spin_moments_μB": {"Pu": 5.25}}, "list_of_orders": [{"order": "the ground state's order (spins opposed in all of the Pu–Pu pairs at 4.53 Å and half at 11.98 Å)", "energy_meV_per_magnetic_atom": -172}, {"order": "spins opposed in half of the Pu–Pu pairs at 4.53 Å and half at 11.98 Å", "energy_meV_per_magnetic_atom": -92}, {"order": "spins opposed in none of the Pu–Pu pairs at 4.53 Å and all at 11.98 Å", "energy_meV_per_magnetic_atom": -87}, {"order": "parallel spins", "energy_meV_per_magnetic_atom": 0}]}, "structure": {"cell": {"a": 4.521, "c": 23.063}, "sites": [["Pu", "2a", 0, 0, 0], ["Pt", "4e", 0, 0, 0.3183], ["In", "2b", 0, 0, 0.5], ["In", "4d", 0, 0.5, 0.25], ["In", "8g", 0, 0.5, 0.1094]], "relaxed_in": "r²SCAN", "starting_structure": "a calculated one from the Materials Project"}, "ground_state": {"method": "r²SCAN", "program": "dft", "energy_above_hull_meV_per_atom": 87}, "notes_on_the_results": {"notes": ["The values with spin–orbit coupling rest on a further run, with no atom moved and the spins started along c. All the others leave it out. A first run with the coupling lost most or all of the spin moments, or their order, so the values with it are from a repeat, which started from larger moments and ended lower in energy. A small change in an actinide's spin doesn't show that the coupling matters little.", "By their coarse meshes of k-points, the list's energies can be several meV off.", "Another structure of this formula, in space group I4/mmm too but with its atoms arranged differently, lies 73 meV per atom below the crystal.", "Spins are opposed in all of the Pu–Pu pairs at 4.52 Å and in none at 6.39 Å. The spins form alternating (110) layers, 3.2 Å apart.", "This is the lowest state found from four collinear starts. The list's distances and energies, per Pu, are from rougher runs with fewer k-points, on the structure to which parallel spins first relaxed. With the two compared states relaxed and with the full k-points, this state lies 99 meV per Pu below parallel spins.", "Parallel spins gain 16.8 meV per Pu in another structure, to which an opposed order led, and the comparison allows for that. Much of that gain may come from another filling of the f orbitals, and not from the atoms' moves."]}}